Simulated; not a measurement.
{"formula": "Y6MnGe2S14", "space_group": "P3", "property": "surface energy and band edges", "of": {"face": "(1 0 -1 0)", "terminations": ["S, with S at 0.45 Å and Y at 0.99 Å beneath it as cut", "S, with S at 0.47 Å and Y at 1.03 Å beneath it as cut"]}, "method": {"name": "r²SCAN on a slab, with HSE06 for the band edges that are marked so", "program": "dft", "known_error": "Magnets with a gap are untested, and on ten faces of other crystals ionisation energies were on average 0.8 eV too low in r²SCAN and 0.4 eV off in HSE06, and up to 1.7 and 1.1 too low."}, "notes": ["The slab was started in the crystal's magnetic order, and no other was tried at the face.", "The band edges are the crystal's own, and leave out the face's states in the gap, which either side may hold.", "The moments are sizes, for each element's outermost atoms, however deep those lie. Each is within a sphere whose radius is about 0.4 of its atom's shortest bond, so a change in that bond at the face changes the value by that alone.", "The cut breaks 13.9 Y–S (2.81 to 3.04 Å) bonds per nm², for the two new faces together.", "The slab's two sides differ, so its energy and stress are their means, and any pair of numbers is in the order of the terminations.", "The slab's atoms weren't shaken in DFT, so any distortion that orders the orbitals at the face may have been missed. In our tests with a U on six faces whose ions have a choice of orbitals, shaking lowered two surface energies, by 12 and 23%.", "The slab is bare and stoichiometric. A learned potential (PET-OMat) chose its cut and starting positions, from which r²SCAN relaxed it, with its middle held. A reconstruction may have been missed.", "The remaining notes are on the crystal's structure and ground state.", "r²SCAN can choose the wrong magnetic order, or give one to a crystal that really has none."], "caution": "The crystal's structure or ground state is in some doubt; see the notes after the results.", "values": {"mean_surface_energy_J_per_m2": 0.68, "ionisation_energy_eV": [5.56, 5.52], "electron_affinity_eV": [3.77, 3.74], "ionisation_energy_hse06_eV": [6.18, 6.15], "electron_affinity_hse06_eV": [3.48, 3.45], "filled_surface_states_above_valence_top_eV": 0.21, "mean_tensile_surface_stress_averaged_over_directions_N_per_m": 1.3, "outer_atoms_move_out_from_slab_middle_A": [{"S": 0.01}, {"S": -0.07}], "moment_within_spheres_of_topmost_atoms_μB": [{"Mn": 4.18}, {"Mn": 4.23}], "their_moment_within_spheres_in_the_crystal_μB": [{"Mn": 4.24}, {"Mn": 4.24}]}, "structure": {"cell": {"a": 9.789, "c": 5.872}, "sites": [["Y", "3d", 0.1392, 0.358, 0], ["Y", "3d", 0.3607, 0.2219, 0.4924], ["Mn", "1a", 0, 0, 0.6972], ["Ge", "1b", "1/3", "2/3", 0.5789], ["Ge", "1c", "2/3", "1/3", 0.0695], ["S", "1b", "1/3", "2/3", 0.205], ["S", "1c", "2/3", "1/3", 0.6966], ["S", "3d", 0.0993, 0.251, 0.4477], ["S", "3d", 0.0973, 0.5751, 0.7371], ["S", "3d", 0.2501, 0.1492, 0.93], ["S", "3d", 0.521, 0.0976, 0.229]], "relaxed_in": "r²SCAN", "starting_structure": "a guess, made by putting other elements into another crystal's structure, and relaxing or resizing it with learned potentials", "slab": {"atoms": 138, "thickness_A": 25.4, "surface_cell": {"a": 9.79, "b": 11.74, "gamma": 90.0}}}, "ground_state": {"method": "r²SCAN", "program": "dft", "energy_above_hull_meV_per_atom": 0, "magnetic_order": "antiferromagnetic"}, "notes_on_the_results": {"notes": ["The remaining notes are on the crystal's structure and ground state.", "Without a U, the gap in r²SCAN of a compound with moments on an open d shell can be several times too narrow."]}, "run_times": {"this_property": ["The learned potential PET-OMat, first guess at the structure, which DFT may not use (46 atoms): 12 s on 4 vCPUs (AMD EPYC).", "The learned potential PET-OMat, screening and relaxations of candidate slabs, 6 runs: from 20 s (at most 96 atoms) to 8.6 min (at most 200 atoms, 8 faces) on 16 vCPUs (AMD EPYC), summing to 24 min.", "r²SCAN single point, 24 runs (spin-polarised): from 26 s (46 atoms, 18 k-points) to 47 min (230 atoms, 3 k-points, cell with vacuum) on 16 vCPUs (AMD EPYC), summing to 2.4 h.", "r²SCAN single point, 7 runs (spin-polarised): from 5.6 min (92 atoms, 144 k-points) to 61 min (230 atoms, 18 k-points, cell with vacuum) on 32 vCPUs, summing to 3.3 h.", "r²SCAN relaxation in a fixed cell, 7 runs (spin-polarised, cell with vacuum): from 56 s (46 atoms, 4 k-points, 7 steps) to 11 min (92 atoms, 12 k-points, 8 steps) on 16 vCPUs (AMD EPYC), summing to 35 min.", "r²SCAN relaxation in a fixed cell (184 atoms, 12 k-points, spin-polarised, cell with vacuum, 13 steps): 38 min on 32 vCPUs (Intel Xeon).", "r²SCAN single point with band energies, 3 runs (spin-polarised): from 19 s (46 atoms, 9 k-points, bands at 1 k-point) to 9.5 min (138 atoms, 6 k-points, bands at 14 k-points, cell with vacuum) on 16 vCPUs (AMD EPYC), summing to 15 min.", "r²SCAN single point with band energies (184 atoms, 24 k-points, bands at 14 k-points, spin-polarised, cell with vacuum): 21 min on 32 vCPUs (Intel Xeon).", "HSE06 single point with band energies (46 atoms, 9 k-points, bands at 1 k-point, spin-polarised): 82 s on 32 vCPUs (AMD EPYC).", "HSE06 single point, 2 runs (spin-polarised, cell with vacuum): 8.8 min (46 atoms, 9 k-points) and 10 min (92 atoms, 4 k-points) on 16 vCPUs (AMD EPYC).", "Together these used 202 vCPU-hours.", "These runs were for 7 cuts of its faces together."]}}